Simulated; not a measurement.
{"formula": "Ba2Mg(BO3)2", "space_group": "R-3m", "property": "point defect", "of": {"defect": "O vacancy"}, "method": {"name": "r²SCAN supercell at one k-point, searched from several starting structures in PBEsol, corrected for its size, and set against HSE06's band edges", "program": "VASP 6.6.1, with our DFT code for the band edges and the permittivity, and pydefect 0.10.1 for the correction", "known_error": "Seven anion vacancies' levels were 0.6 eV from measured ones on average; formation energies were 0.5 eV off for Schottky and Frenkel pairs, nearly all in halides, and a like calculation of neutral oxygen vacancies was 0.8 eV off."}, "notes": ["Charges from +2 to −2 were calculated, in a supercell of 66 atoms whose images lie 9.9 Å apart. There, at one mean-value k-point, away from Γ, VASP relaxed nine defect structures with PBEsol, and then, with r²SCAN, the best at each charge that the defect held. A relaxation stops, often at its first step in the second functional, once it is predicted to gain under 4 meV more in the first or 8 meV in the second, and that gain is counted. One that runs out of steps may have up to 50 meV left. The size correction (after Kumagai and Oba) uses a static permittivity of 10.7 to 12.5 by axis.", "The remaining notes are on the crystal's structure and ground state.", "The gap in r²SCAN is typically 20 to 30% too narrow, by our tests."], "caution": "Some of these results are doubtful; see the notes after them.", "values": {"host_band_gap_eV": 6.61, "stable_charges": [2, 1, 0, -1, -2], "transition_levels": [{"charges": "+2/+1", "above_valence_band_eV": 2.59, "below_conduction_band_eV": 4.02}, {"charges": "+1/0", "above_valence_band_eV": 3.29, "below_conduction_band_eV": 3.32}, {"charges": "0/-1", "above_valence_band_eV": 5.18, "below_conduction_band_eV": 1.42}, {"charges": "-1/-2", "above_valence_band_eV": 5.41, "below_conduction_band_eV": 1.2}], "formation_energy_with_fermi_level_at_valence_band_top_eV": {"+2": -3.96, "+1": -1.38, "0": 1.92, "-1": 7.1, "-2": 12.51}, "formation_energy_with_fermi_level_in_mid_gap_eV": 1.92, "growth_for_these_energies": {"favours_the_defect": "most", "chemical_potentials_from_elements_at_0_K_eV": {"O": -4.78}, "in_equilibrium_with": ["solid MgO from the Materials Project", "solid Ba₃(BO₃)₂ from our own calculations", "solid BaB₆ from the Materials Project"]}, "opposite_growth": {"chemical_potentials_from_elements_at_0_K_eV": {"O": -1.1}, "in_equilibrium_with": ["O₂ gas at 1000 K and 1 bar"], "adds_to_formation_energy_eV": 3.68}, "unpaired_electrons": {"+2": 0, "+1": 1, "0": 0, "-1": 1, "-2": 0}, "capture_of_a_carrier": {"charge_before": 1, "captures": "electron", "zero_phonon_line_eV": 3.31, "relaxation_energy_eV": 1.2, "mean_phonon_energy_meV": 84, "huang_rhys_factor": 14.3, "classical_barrier_to_nonradiative_capture_eV": 0.93, "emission_peak_if_radiative_eV": 2.11, "emission_width_at_300_K_eV": 0.78}}, "structure": {"cell": {"a": 5.352, "c": 16.563}, "sites": [["Ba", "6c", 0, 0, 0.2238], ["Mg", "3a", 0, 0, 0], ["B", "6c", 0, 0, 0.4101], ["O", "18h", 0.1495, 0.8505, 0.5908]], "relaxed_in": "r²SCAN", "starting_structure": "a measured one from the Crystallography Open Database"}, "ground_state": {"method": "r²SCAN", "program": "our DFT code", "energy_above_hull_meV_per_atom": 0, "magnetic_order": "none"}, "notes_on_the_results": {"notes": ["Aligned by the mean electrostatic potential, HSE06's valence-band top lies 0.86 eV below r²SCAN's, and its conduction-band bottom 0.24 eV above r²SCAN's, whose gap is 5.50 eV with the supercell's settings. Unless it is said below, a deep level stays put while those edges move, so its depth changes by that edge's shift.", "At a charge of +2, its nearest B (at first 1.39 Å away) moves about 0.5 Å outwards. At a charge of +1, with one unpaired electron and 43% of the atoms' spin on one B, its nearest B (at first 1.39 Å away) moves about 0.15 Å outwards. At a charge of 0, its nearest B (at first 1.39 Å away) moves about 0.05 Å inwards. At a charge of −1, with one unpaired electron, its nearest B (at first 1.39 Å away) moves about 0.35 Å outwards. At a charge of −2, its nearest B (at first 1.39 Å away) moves about 0.25 Å outwards.", "At a charge of +1 the defect can capture an electron from the conduction-band bottom, which frees 3.31 eV. The atoms then move, by 2.6 amu^½ Å in mass-weighted distance, and give 1.20 eV to phonons, so the emission peaks at 2.11 eV. Of that relaxation, 0.45 eV is the correction for the cell's size, mostly for the ions' polarisation beyond it. The motion and its forces are only those within the cell. By the forces that set off that motion, the phonons' mean energy is 84 meV, and so the Huang–Rhys factor is 14. That makes the band 0.75 eV wide at half its height in the cold, and 0.78 eV at 300 K. The two states' parabolas cross 0.93 eV up, which is the classical barrier to capture without light. Any error in HSE06's gap passes into these energies. Stiff modes rule the phonons' mean energy, so the Huang–Rhys factor is a lower bound. The electron is taken from its band's edge, though by this method it first traps itself in this crystal, by 0.84 eV, which would lower the zero-phonon line by as much. In our tests in GaN, this method's emission peaks were 0.15 to 0.9 eV too low.", "O₂ is taken as no richer than at 1000 K and 1 bar, and all else is at 0 K. With the Fermi level less than 1.98 eV above the valence-band top, or less than 0.35 eV below the conduction-band bottom, its energy is below zero, so it would form until it had pushed the Fermi level back.", "The charge −1 is stable by only 0.11 eV, which is within this method's error, so it may not be stable at all. HSE06 often makes so wide a gap too narrow, by a few tenths of an eV or, in the widest, by over 2 eV, so levels may lie further from one edge or both than is given, and one just inside the true gap may be missed. The edges' error also passes into the formation energies of charged states, and of those with a shallow or localised carrier."]}, "run_times": {"this_property": ["Our DFT code, r²SCAN single point (11 atoms, 108 k-points): 3 s on 4 vCPUs (AMD EPYC 9R45).", "Our DFT code, HSE06 single point with band energies (11 atoms, 50 k-points, bands at 1 k-point): 16 s on 16 vCPUs (AMD EPYC).", "Our DFT code, r²SCAN single point with band energies (11 atoms, 196 k-points, bands at 4 k-points): 7 s on 4 vCPUs (AMD EPYC).", "Our DFT code, r²SCAN DFPT Γ-point phonons, permittivity and Born charges with their ground state (11 atoms, 108 k-points, further k-points of its own for the field's response): 48 s on 4 vCPUs (Intel Xeon 6975P-C).", "pydefect, finite-size charge corrections, 13 runs: 2 to 4 s each on 4 vCPUs (AMD EPYC), summing to 35 s.", "Its runs, timed or not, include those on the perfect crystal, and any on an element, but not those behind its hull of competing phases."]}}